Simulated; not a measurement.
{"formula": "Hf2RhAu6", "space_group": "C2/m", "property": "plasma frequency and Fermi velocity", "method": {"name": "r²SCAN", "program": "The DFT code and BoltzTraP2 26.3.1", "known_error": "In our tests on 28 metals, its plasma frequencies missed the measured ones by 13% in the median and were mostly too high, most of all in the magnets Fe and FeSn, at 1.7 and 2.6 times the measured."}, "notes": ["BoltzTraP2 interpolated the bands from 2871 irreducible k-points. The sums over the Fermi surface are at 300 K, without spin–orbit coupling. The plasma frequency is Drude's, unscreened. All electrons are taken to have one mean free path λ, which isn't calculated. Correlations that make electrons heavier are left out."], "structure": {"cell": {"a": 13.141, "b": 3.815, "c": 6.835, "beta": 112.59}, "sites": [["Hf", "4i", 0.4429, 0, 0.6935], ["Rh", "2a", 0, 0, 0], ["Au", "4i", 0.1033, 0, 0.6637], ["Au", "4i", 0.2241, 0, 0.3343], ["Au", "4i", 0.3382, 0, 0.0003]], "relaxed_in": "r²SCAN", "starting_structure": "a calculated one from the Alexandria database"}, "values": {"plasma_frequency_eV": 3.82, "rms_fermi_velocity_1e5_m_per_s": 5.37, "resistivity_times_mean_free_path_1e-16_ohm_m2": 19.6, "lowest_plasma_frequency_eV": 3.06, "highest_plasma_frequency_eV": 4.32, "resistivity_times_mean_free_path_along_best_axis_1e-16_ohm_m2": 16.7, "resistivity_times_mean_free_path_along_worst_axis_1e-16_ohm_m2": 29.0}, "ground_state": {"method": "r²SCAN", "program": "dft", "energy_above_hull_meV_per_atom": 48, "magnetic_order": "none"}, "notes_on_the_results": {"notes": ["The plasma frequency is 4.32 eV along b, 3.97 at 21° from c and 3.06 at 13° from [101], with a root mean square of 3.82. On their own k-mesh, these sums have 0.34 states per eV and atom at the Fermi level.", "The resistivity times λ is 16.7 × 10⁻¹⁶ Ω m² at 21° from [10−1], 17.2 along b and 29.0 at 16° from [101], with a harmonic mean of 19.6."]}, "run_times": {"this_property": ["r²SCAN single point with band energies, 9 runs (9 atoms, 300 k-points): from 11 s (bands at 320 k-points) to 64 s (bands at 957 k-points) on 16 vCPUs, summing to 5.3 min.", "BoltzTraP2, band interpolation and Boltzmann transport, 4 runs (9 atoms, 5 bands): from 5 s (137 irreducible k-points) to 51 s (2,871 irreducible k-points) on 4 vCPUs (AMD EPYC), summing to 73 s.", "Together these used 89 vCPU-minutes."]}}